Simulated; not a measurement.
{"formula": "NiTeF2", "space_group": "P2/c", "property": "surface energy and work function", "of": {"face": "(1 0 0)", "terminations": ["F, with Ni at 0.92 Å beneath it as cut", "Te, with F at 3.20 Å beneath it as cut"]}, "method": {"name": "r²SCAN+rVV10 on a slab", "program": "dft", "known_error": "In our r²SCAN tests on four faces of Fe and Ni, work functions were 0.25 to 1.0 eV too low, and Fe's mean surface energy matched measurement; other magnets' are untested."}, "notes": ["The slab was started in the crystal's magnetic order, and no other was tried at the face.", "The surface stress is rough: in our test on one face of a metal, it went from 0.8 to 1.9 N/m with the mesh and the thickness.", "Layers, chains or molecules can stay where the learned potential left them, with forces under the limit, so the outer atoms' moves are unsure.", "The moments are sizes, for each element's outermost atoms, however deep those lie. Each is within a sphere whose radius is about 0.4 of its atom's shortest bond, so a change in that bond at the face changes the value by that alone.", "The cut breaks no bond between nearest neighbours.", "The slab's two sides differ, so its energy and stress are their means, and any pair of numbers is in the order of the terminations.", "In r²SCAN+U+rVV10 (U = 2.4 eV on Ni) the crystal is a metal. Here it's relaxed and cut without the U, which our slabs keep only for closed shells, or for magnets with a clear gap. The slab's d or f electrons may still have settled in other orbitals than the crystal's, which isn't checked directly.", "The slab's atoms weren't shaken in DFT, so any distortion that orders the orbitals at the face may have been missed. In our tests with a U on six faces whose ions have a choice of orbitals, shaking lowered two surface energies, by 12 and 23%.", "The slab is bare and stoichiometric. A learned potential (PET-OMat) chose its cut and starting positions, from which r²SCAN+rVV10 relaxed it, with its middle held. A reconstruction may have been missed, and no other thickness was tried.", "The values leave out spin–orbit coupling.", "The remaining notes are on the crystal's structure and ground state.", "Without a U, r²SCAN+rVV10 can turn an insulating oxide or halide with moments into a metal.", "r²SCAN+rVV10 can give a metal moments that are too large, or that the real one lacks, and can choose the wrong order."], "caution": "Some of these results are doubtful; see the notes after them.", "values": {"mean_surface_energy_J_per_m2": null, "work_function_eV": [5.28, 5.22], "mean_tensile_surface_stress_averaged_over_directions_N_per_m": 0.1, "outer_atoms_move_out_from_slab_middle_A": [{"F": 0.01}, {"Te": 0.02}], "moment_within_spheres_of_topmost_atoms_μB": [{"Ni": 1.72}, {"Ni": 1.72}], "their_moment_within_spheres_in_the_crystal_μB": [{"Ni": 1.72}, {"Ni": 1.72}]}, "structure": {"cell": {"a": 8.3, "b": 3.01, "c": 5.669, "beta": 96.09}, "sites": [["Ni", "2e", 0, 0.2485, 0.25], ["Te", "2f", 0.5, 0.0022, 0.25], ["F", "4g", 0.112, 0.2522, 0.9365]], "relaxed_in": "r²SCAN+rVV10", "starting_structure": "a calculated one from the Alexandria database", "slab": {"atoms": 32, "thickness_A": 16.5, "surface_cell": {"a": 5.67, "b": 6.02, "gamma": 90.0}}}, "ground_state": {"method": "r²SCAN+rVV10", "program": "dft", "energy_above_hull_meV_per_atom": 169, "magnetic_order": "ferromagnetic", "kind_of_order_is_decided_in_this_method": false}, "notes_on_the_results": {"notes": ["Relaxed in a learned potential, the crystal would itself distort in this face's cell. That may have lowered the surface energy by up to 0.12 J/m², so it isn't given as a value. The slab's free planes may have distorted too, so its other values are less sure.", "The remaining notes are on the crystal's structure and ground state.", "The crystal's relaxation began in space group R-3m with 4 atoms in the primitive cell, and didn't keep that symmetry.", "The magnetic order is undecided, since the lowest states are too close to rank with confidence."]}, "run_times": {"this_property": ["The learned potential PET-OMat, first guess at the structure, which DFT may not use (16 atoms): 8 s on 4 vCPUs (Intel Xeon).", "The learned potential PET-OMat, screening and relaxations of candidate slabs, 3 runs (at most 96 atoms): from 1.9 min (1 face) to 5.2 min (13 faces) on 16 vCPUs, summing to 9.5 min.", "r²SCAN+rVV10 relaxation in a fixed cell, 4 runs (spin-polarised, cell with vacuum): from 69 s (32 atoms, 42 k-points, 4 steps) to 16 min (80 atoms, 12 k-points, 15 steps) on 16 vCPUs (AMD EPYC), summing to 31 min.", "r²SCAN+rVV10 single point, 7 runs (spin-polarised): from 64 s (16 atoms, 720 k-points) to 5.3 min (80 atoms, 27 k-points, cell with vacuum) on 16 vCPUs, summing to 17 min.", "Together these used 15 vCPU-hours.", "These runs were for 4 cuts of its faces together."]}}